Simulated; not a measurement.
{"formula": "Ag2HgSiSe2S2", "space_group": "C2", "property": "effective masses", "method": {"name": "r²SCAN without spin–orbit coupling or phonons, as the bare bands' conductivity masses, averaged over each edge's carriers at 300 K", "program": "The DFT code and BoltzTraP2 26.3.1"}, "notes": ["A carrier's mass is the harmonic mean over directions.", "The distance to the next band is the least at one k-point, among the states within 0.1 eV of the edge.", "Spin–orbit coupling on its heavy atoms can change the masses markedly.", "Coordinates of k are in the reciprocal axes of the conventional cell.", "The remaining notes are on the crystal's structure and ground state.", "r²SCAN puts Cu's and Ag's filled d levels too high, so such a compound's gap is typically 0.6 to 1.1 eV too narrow, and can close."], "caution": "Some of these results are doubtful; see the notes after them.", "values": {"electron_mass_mₑ": 0.18, "electron_masses_by_direction_mₑ": {"along b": 0.16, "at 11° from the normal to the ab plane": 0.16, "at 11° from a": 0.24}, "electron_density_of_states_mass_mₑ": 0.17, "effective_density_of_conduction_states_at_300_K_per_cm3": 1.8e+18, "conduction_bottom_at": "Γ", "distance_to_the_next_conduction_band_eV": 1.96, "hole_mass_mₑ": 1.0, "hole_masses_by_direction_mₑ": {"along b": 0.68, "along c": 0.77, "normal to the bc plane": 5.7}, "hole_density_of_states_mass_mₑ": 2.1, "effective_density_of_valence_states_at_300_K_per_cm3": 7.8e+19, "valence_top_at": "near k = (0, 0.44, 0.5)", "distance_to_the_next_valence_band_eV": 0.41}, "structure": {"cell": {"a": 13.01, "b": 5.686, "c": 5.719, "beta": 115.34}, "sites": [["Ag", "4c", 0.2474, 0, 0.2932], ["Hg", "2a", 0, 0.567, 0], ["Si", "2b", 0, 0.0476, 0.5], ["Se", "4c", 0.1254, 0.8135, 0.8263], ["S", "4c", 0.1044, 0.2489, 0.3724]], "relaxed_in": "r²SCAN", "starting_structure": "a calculated one from the Open Quantum Materials Database"}, "ground_state": {"method": "r²SCAN", "program": "dft", "energy_above_hull_meV_per_atom": 37, "magnetic_order": "none"}, "notes_on_the_results": {"notes": ["The gap of these bands, 0.65 eV, is well under HSE06's with spin–orbit coupling, 1.24, so a light band's mass is probably too light."], "on_the_method": {"known_error": "These bands' gap is far from HSE06's, which our tests don't cover, and a light band's mass can then be off by a factor of two or more."}}, "run_times": {"this_property": ["r²SCAN single point with band energies, 2 runs (8 atoms, 128 k-points): 18 s (bands at 1 k-point) and 28 s (bands at 86 k-points) on 4 vCPUs (AMD EPYC).", "r²SCAN single point with band energies, 4 runs (8 atoms, 128 k-points): from 13 s (bands at 320 k-points) to 20 s (bands at 285 k-points) on 16 vCPUs (AMD EPYC), summing to 65 s.", "BoltzTraP2, band interpolation and Boltzmann transport (8 atoms, 3 bands, 593 irreducible k-points): 6 s on 4 vCPUs (AMD EPYC).", "Together these used 21 vCPU-minutes."]}}